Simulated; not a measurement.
{"formula": "Tl2NbBr6", "space_group": "P2_1/c", "property": "refractive index and optical absorption", "method": {"name": "r²SCAN+rVV10 by independent particles, moved to HSE06's gap, without excitons, local fields, phonons or spin–orbit coupling", "program": "dft", "known_error": "We have no test on magnets, and in our tests on 54 other crystals with direct gaps over 1.2 eV, it missed the refractive index measured below the gap by 3% on average."}, "notes": ["Spin–orbit coupling, which is left out, may change the gap and this spectrum.", "The onsets share the error of HSE06's gap. In our one test on a magnet of a 4d or 5d metal HSE06's gap was about 2 eV wider than the measured one, and in 44 magnetic insulators of 3d metals it missed by 0.7 eV on average.", "Coordinates of k are in the reciprocal axes of the conventional cell.", "The remaining notes are on the crystal's structure and ground state.", "Without a U, the gap in r²SCAN+rVV10 of a compound with moments on an open d shell can be several times too narrow.", "r²SCAN+rVV10 can choose the wrong magnetic order, or give one to a crystal that really has none."], "caution": "Some of these results are doubtful; see the notes after them.", "values": {"refractive_index_at_long_wavelengths": 2.34, "electronic_permittivity": 5.47, "refractive_index_at_589_nm": 2.18, "refractive_index_at_589_nm_by_polarisation": {"at 20° from c": 2.04, "at 13° from a": 2.25, "along b": 2.26}, "birefringence_at_long_wavelengths": 0.068, "birefringence_at_589_nm": 0.216, "abbe_number": null, "onset_of_direct_absorption_at_1_per_μm_eV": 1.36, "onset_above_band_gap_eV": 0.18, "onset_of_direct_absorption_at_10_per_μm_eV": 1.47, "direct_absorption_at_589_nm_per_μm": 0, "efficiency_of_an_ideal_solar_cell_0.5_μm_thick_by_direct_absorption_percent": 13.6}, "structure": {"cell": {"a": 7.153, "b": 7.178, "c": 12.821, "beta": 122.63}, "sites": [["Tl", "4e", 0.2724, 0.0453, 0.7569], ["Nb", "2a", 0, 0, 0], ["Br", "4e", 0.1943, -0.0054, 0.2397], ["Br", "4e", 0.2142, 0.7085, 0.0142], ["Br", "4e", 0.3169, 0.2041, 0.0212]], "relaxed_in": "r²SCAN+rVV10", "starting_structure": "a calculated one from the Alexandria database"}, "ground_state": {"method": "r²SCAN+rVV10", "program": "dft", "energy_above_hull_meV_per_atom": 0, "magnetic_order": "ferromagnetic"}, "notes_on_the_results": {"notes": ["Every transition is moved up by 0.95 eV, which makes the least direct gap 1.36 eV, as in HSE06. The band gap in HSE06 is 1.18 eV, and without phonons nothing is absorbed between the two.", "The transition across r²SCAN+rVV10's least direct gap, at the zone-boundary point k = (0.5, 0, 0), is forbidden or nearly so: its Kane energy 2|p|²/m is under 0.01 eV. The first transition at that point whose mean Kane energy is 1 eV or more lies 2.13 eV higher.", "The polarisations' onsets lie close together: their spread, from where one reaches 1 per μm to where all do, is 0.06 eV.", "Up to 8 eV, the mean ε₂, smoothed by 0.1 eV, has peaks of 4.3 at 1.6 eV, 4.0 at 3.9 eV and 7.5 at 6.6 eV.", "The mean index rises by 0.3749 from 656 to 486 nm, for an Abbe number of 3.2, which doesn't count, since the crystal absorbs at or near those wavelengths.", "Sunlight (AM1.5G) offers 40.8 mA/cm² above the band gap of 1.18 eV, of which a film 500 nm thick on a mirror, with no reflection at its front, absorbs 17.0 by direct transitions. With only the radiative loss of a perfect absorber with that gap, a film's efficiency would be 13.6%. That is as uncertain as the absorption near the edge.", "The shift exceeds the gap that it corrects, so the strength of the absorption near the edge is uncertain. Where that absorption is strong, the index is uncertain too, even at long wavelengths. In a magnet one shift for all transitions is crude, and those within an ion's own shell, which colour many such crystals, are missing. With Tl, spin–orbit coupling could lower the edge by anything from almost nothing to about 1.2 eV, and no value from this spectrum is corrected for that. If p, d or f levels of Tl form a band edge, spin–orbit coupling mixes them, which can brighten a weak or forbidden transition, though not one that parity forbids."]}, "run_times": {"this_property": ["HSE06 single point with band energies (18 atoms, 18 k-points, bands at 7 k-points, spin-polarised): 3.0 min on 16 vCPUs (Intel Xeon).", "r²SCAN+rVV10 single point with independent-particle optics (18 atoms, 96 k-points, 189 bands, k·p interpolation between the k-points, spin-polarised): 2.4 min on 16 vCPUs (Intel Xeon).", "r²SCAN+rVV10 single point with independent-particle optics (18 atoms, 96 k-points, 1 k-point for the optics, 34 empty bands, spin-polarised): 1.7 min on 16 vCPUs (Intel Xeon).", "Together these used 1.9 vCPU-hours."]}}